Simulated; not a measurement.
{"material": "amorphous SiO₂/largely crystalline HfO₂ with an oxide layer of 75% Rb and 25% Ga", "family": "dipole layers between amorphous silica and largely crystalline hafnia", "design": {"dopant": "Ga", "codopant": "Rb", "share": 75}, "added_cations_1e14_per_cm2": {"Ga": 1.81, "Rb": 5.44}, "method": "Learned potentials made this structure. NEP89 quenched the two films, and PET-MAD relaxed them, and then, with every mass set to 25 u, melted the middle of the stack at 5000 K, held it at 3200 K for 4.5 ps, cooled it to 1400 K in 9 ps and then to 100 K, and relaxed it. r²SCAN at 500 eV (PAW, Γ point, dipole correction) then relaxed it for up to 12 steps, towards 0.12 eV/Å. Atoms tagged 0 stayed where the potentials put them, and those tagged 2 moved as one body. The undoped stacks' and crystalline oxides' values were calculated beforehand in the DFT code, with the same PAW files. A threshold shift is the vacuum step of a blank, which is the same stack with a layer of HfO₂, less this stack's.", "check_against_measurements": "This method missed its check: for six elements, differences between mean shifts were 0.32 V off, where 0.25 was allowed and predicting no change gives 0.44. That supports a large change's direction, and not its size. The other quantities are unchecked. No measured shift was compared for Ga. No measured shift was compared for Rb.", "limits": "There is no silicon channel, gate metal or fixed charge, and the layer was put at the interface by hand. The potentials have no explicit long-range electrostatics. PET-MAD's energies favour large dipoles more than r²SCAN's do, so it probably exaggerates differences between layers. The slab's free faces can set its gap. The melt's height is fixed by an assumed volume for each oxide, which the added thickness mostly repeats.", "note": "This is one small glass. Its step scatters from glass to glass by 0.6 to 1.2 V, depending on the layer, so only the mean of many is a prediction. A state's shares are as the DFT code divides it among the atoms, and another division would give other shares.", "zero_of_the_shifts": "The blank only adds HfO₂ to HfO₂, which should shift nothing, yet its vacuum step lies 0.26 ± 0.05 V from that of the stack with no layer, for an unknown cause. So the zero of these shifts is unsure by about that much, and those from the blank were mostly more negative than the measured ones.", "threshold_shift_of_all_cells_V": {"mean": -1.394, "standard_error": 0.114, "cells": 125, "mean_from_the_stack_with_no_layer": -1.127}, "r2SCAN": {"vacuum_step_hafnia_less_silica_eV": 1.133, "slab_gap_eV": 2.35, "highest_filled_state_shares": {"O": 0.92, "Si": 0.0, "Hf": 0.04, "Rb": 0.03, "Ga": 0.01}, "lowest_empty_state_shares": {"O": 0.67, "Si": 0.29, "Hf": 0.0, "Rb": 0.04, "Ga": 0.0}, "threshold_shift_V": -2.726, "largest_force_left_eV_per_angstrom": 0.073, "dopants": {"Ga": {"effective_coordination_number": 4.01, "oxygen_bond_angstrom": 1.87, "share_of_its_oxygens_on_Si": 0.25, "share_of_its_oxygens_on_Hf": 0.62}, "Rb": {"effective_coordination_number": 6.06, "oxygen_bond_angstrom": 2.939, "share_of_its_oxygens_on_Si": 0.7, "share_of_its_oxygens_on_Hf": 0.27}}, "Si_O_Si_bridges": 47, "oxygens_on_one_Si": 3, "O_O_bonds": 0}, "structure_from_the_learned_potentials": {"cell_angstrom": [10.5, 10.5, 29.0], "elements": "O O O Si O O Si O O Si Si Si O O Si Si O Si O Si O Si Si Si O O Si O Si O O O Si Si O O Si O O Si O O Si O O O O O O O O O O Si O Si Si O O Si O O O O O O O O Si O O O O O O O Hf Hf Hf Hf Hf Hf O Hf O Hf O O O O Hf O Hf O O O Hf O O Hf O O O O O O Hf Hf O O O O Hf Hf O O O O O O O O O O Hf O O O O O Hf Hf Hf Hf O Hf O Hf O O O O O Hf Rb O O Rb Ga Rb Rb O O Rb Ga O O Rb", "tags": "10010000100000111011110111110010001010000100001011110011000110000111010121122221211111121222112222112211111121212121211121222121221122221212122111111111111111", "positions_angstrom": [[4.174, 9.893, 11.854], [1.394, 6.51, 7.317], [8.62, 4.161, 5.06], [0.439, 6.607, 10.994], [8.257, 10.079, 8.599], [5.277, 7.773, 5.531], [3.845, 8.242, 6.099], [9.301, 0.424, 6.498], [6.857, 6.016, 11.391], [4.896, 7.31, 8.81], [1.675, 0.043, 8.685], [8.517, 4.153, 8.187], [9.757, 8.275, 7.231], [2.667, 0.768, 7.648], [8.235, 10.251, 10.266], [7.078, 2.459, 10.943], [5.697, 2.26, 11.814], [6.628, 7.547, 6.385], [4.156, 5.962, 9.414], [2.741, 0.13, 11.681], [4.035, 2.115, 9.76], [6.056, 6.503, 12.834], [4.367, 3.67, 6.102], [5.475, 9.002, 11.403], [9.612, 9.663, 10.905], [9.73, 5.617, 11.502], [8.193, 5.174, 11.11], [0.529, 7.809, 12.044], [2.022, 5.938, 5.934], [6.277, 7.185, 7.952], [6.825, 9.761, 10.883], [3.202, 4.806, 5.968], [3.911, 0.792, 6.637], [8.727, 9.536, 7.149], [6.506, 2.707, 9.419], [3.847, 7.892, 7.703], [10.452, 9.332, 12.339], [3.892, 2.138, 5.679], [4.679, 3.568, 7.692], [0.535, 7.675, 8.037], [0.061, 2.708, 6.228], [7.933, 3.647, 11.635], [7.195, 4.681, 5.73], [7.486, 8.92, 6.317], [1.434, 8.998, 8.281], [0.747, 5.16, 5.217], [1.421, 10.158, 12.462], [3.81, 9.864, 5.857], [0.098, 7.051, 9.466], [8.188, 1.304, 10.782], [5.954, 8.194, 12.704], [3.07, 1.681, 12.108], [7.202, 4.192, 7.268], [10.064, 4.243, 5.879], [7.51, 6.522, 13.751], [3.586, 5.699, 10.946], [5.148, 2.332, 8.62], [7.341, 6.294, 5.669], [0.371, 0.977, 8.484], [4.166, 2.569, 11.33], [2.28, 0.102, 10.135], [2.702, 7.331, 5.345], [9.688, 4.899, 7.33], [8.979, 2.593, 8.304], [5.714, 4.137, 5.252], [4.355, 6.56, 12.001], [1.918, 5.868, 10.946], [8.316, 4.995, 9.499], [9.943, 1.676, 7.352], [3.731, 4.11, 11.304], [5.21, 1.019, 7.633], [5.005, 8.33, 10.01], [9.986, 0.825, 23.94], [1.643, 9.534, 18.119], [1.872, 1.82, 17.792], [1.237, 3.219, 21.925], [2.989, 4.636, 22.406], [1.237, 1.973, 23.512], [8.242, 7.218, 23.516], [10.127, 5.537, 18.548], [6.489, 4.637, 22.405], [8.237, 3.094, 19.791], [4.763, 1.667, 18.185], [8.285, 8.685, 19.672], [1.5, 6.634, 19.087], [3.106, 0.387, 18.559], [4.382, 6.8, 18.804], [8.248, 8.467, 21.933], [10.058, 4.817, 16.674], [1.238, 5.746, 22.125], [9.99, 9.882, 22.418], [1.24, 8.468, 21.932], [1.136, 3.331, 16.44], [10.012, 9.601, 20.32], [9.993, 8.514, 23.895], [2.988, 8.516, 23.888], [8.238, 1.971, 23.51], [2.986, 3.268, 23.881], [9.663, 7.494, 18.831], [6.304, 5.689, 18.476], [9.987, 3.267, 23.886], [4.737, 0.498, 22.122], [9.854, 4.545, 20.314], [7.881, 9.746, 18.064], [6.498, 9.764, 20.292], [6.754, 7.294, 19.638], [4.925, 8.42, 19.792], [2.976, 5.352, 18.445], [4.74, 5.75, 22.117], [6.599, 6.352, 16.682], [6.486, 3.267, 23.876], [3.006, 1.61, 20.153], [2.986, 9.884, 22.415], [6.504, 0.637, 18.589], [2.993, 6.073, 23.934], [6.411, 4.402, 20.281], [8.24, 0.494, 22.126], [1.172, 4.152, 18.546], [9.931, 2.29, 16.058], [1.851, 3.128, 14.719], [2.988, 0.828, 23.937], [7.726, 2.159, 17.942], [1.236, 0.496, 22.128], [4.735, 3.224, 21.922], [6.488, 9.885, 22.414], [6.534, 1.864, 20.172], [6.49, 6.074, 23.933], [4.849, 9.697, 18.259], [8.244, 3.218, 21.924], [8.241, 5.747, 22.122], [1.245, 2.684, 19.855], [4.778, 3.0, 19.822], [4.736, 1.974, 23.506], [4.741, 7.22, 23.512], [9.989, 6.072, 23.938], [9.99, 4.634, 22.41], [9.93, 1.98, 19.777], [1.24, 7.219, 23.517], [3.075, 4.251, 20.252], [6.491, 8.516, 23.886], [3.032, 9.364, 20.234], [4.739, 8.472, 21.93], [6.486, 0.827, 23.935], [1.102, 8.5, 19.667], [10.22, 10.212, 16.411], [2.576, 4.975, 16.615], [4.812, 4.302, 18.238], [7.371, 8.843, 15.09], [8.579, 3.361, 16.629], [1.776, 3.812, 8.86], [4.578, 3.043, 15.417], [9.634, 9.646, 13.623], [7.308, 3.757, 15.436], [10.202, 2.213, 13.306], [6.847, 5.462, 15.097], [8.171, 4.684, 18.386], [5.323, 5.505, 13.961], [2.456, 5.915, 14.158]]}, "structure_after_r2SCAN": {"cell_angstrom": [10.5, 10.5, 29.0], "elements": "O O O Si O O Si O O Si Si Si O O Si Si O Si O Si O Si Si Si O O Si O Si O O O Si Si O O Si O O Si O O Si O O O O O O O O O O Si O Si Si O O Si O O O O O O O O Si O O O O O O O Hf Hf Hf Hf Hf Hf O Hf O Hf O O O O Hf O Hf O O O Hf O O Hf O O O O O O Hf Hf O O O O Hf Hf O O O O O O O O O O Hf O O O O O Hf Hf Hf Hf O Hf O Hf O O O O O Hf Rb O O Rb Ga Rb Rb O O Rb Ga O O Rb", "tags": "10010000100000111011110111110010001010000100001011110011000110000111010121122221211111121222112222112211111121212121211121222121221122221212122111111111111111", "positions_angstrom": [[4.18, 9.881, 11.849], [1.394, 6.51, 7.317], [8.62, 4.161, 5.06], [0.461, 6.63, 11.004], [8.257, 10.079, 8.599], [5.277, 7.773, 5.531], [3.845, 8.242, 6.099], [9.301, 0.424, 6.498], [6.9, 6.067, 11.313], [4.896, 7.31, 8.81], [1.675, 0.043, 8.685], [8.517, 4.153, 8.187], [9.757, 8.275, 7.231], [2.667, 0.768, 7.648], [8.241, 10.272, 10.266], [7.082, 2.481, 10.94], [5.701, 2.283, 11.807], [6.628, 7.547, 6.385], [4.177, 5.965, 9.422], [2.752, 0.13, 11.679], [4.04, 2.118, 9.76], [6.214, 6.54, 12.813], [4.367, 3.67, 6.102], [5.492, 9.007, 11.395], [9.624, 9.684, 10.881], [9.787, 5.588, 11.47], [8.232, 5.194, 11.107], [0.492, 7.837, 12.045], [2.022, 5.938, 5.934], [6.277, 7.185, 7.952], [6.816, 9.792, 10.85], [3.202, 4.806, 5.968], [3.911, 0.792, 6.637], [8.727, 9.536, 7.149], [6.509, 2.717, 9.408], [3.847, 7.892, 7.703], [10.447, 9.373, 12.333], [3.892, 2.138, 5.679], [4.679, 3.568, 7.692], [0.535, 7.675, 8.037], [0.061, 2.708, 6.228], [7.93, 3.674, 11.625], [7.195, 4.681, 5.73], [7.486, 8.92, 6.317], [1.434, 8.998, 8.281], [0.747, 5.16, 5.217], [1.435, 10.154, 12.452], [3.81, 9.864, 5.857], [0.112, 7.056, 9.466], [8.192, 1.328, 10.77], [6.013, 8.212, 12.686], [3.075, 1.679, 12.09], [7.202, 4.192, 7.268], [10.064, 4.243, 5.879], [7.73, 6.57, 13.603], [3.62, 5.718, 10.97], [5.148, 2.332, 8.62], [7.341, 6.294, 5.669], [0.371, 0.977, 8.484], [4.165, 2.582, 11.333], [2.284, 0.102, 10.13], [2.702, 7.331, 5.345], [9.688, 4.899, 7.33], [8.979, 2.593, 8.304], [5.714, 4.137, 5.252], [4.415, 6.551, 12.018], [1.956, 5.935, 10.954], [8.343, 4.997, 9.492], [9.943, 1.676, 7.352], [3.713, 4.115, 11.284], [5.21, 1.019, 7.633], [5.007, 8.348, 9.996], [10.41, 0.878, 23.885], [2.045, 9.605, 18.057], [2.321, 1.903, 17.686], [1.66, 3.271, 21.869], [3.413, 4.688, 22.35], [1.66, 2.025, 23.456], [8.666, 7.27, 23.46], [10.577, 5.628, 18.486], [6.912, 4.689, 22.349], [8.664, 3.141, 19.737], [5.179, 1.725, 18.142], [8.708, 8.745, 19.634], [1.93, 6.718, 18.994], [3.509, 0.458, 18.496], [4.819, 6.855, 18.751], [8.672, 8.519, 21.877], [10.544, 5.011, 16.59], [1.662, 5.798, 22.069], [10.413, 9.934, 22.363], [1.664, 8.52, 21.876], [1.536, 3.432, 16.374], [10.433, 9.67, 20.262], [10.416, 8.566, 23.839], [3.412, 8.568, 23.833], [8.662, 2.023, 23.455], [3.41, 3.321, 23.825], [10.087, 7.567, 18.791], [6.718, 5.743, 18.438], [10.411, 3.319, 23.83], [5.161, 0.55, 22.066], [10.255, 4.613, 20.241], [8.283, 9.793, 18.014], [6.91, 9.822, 20.233], [7.177, 7.36, 19.558], [5.345, 8.483, 19.737], [3.406, 5.417, 18.403], [5.164, 5.802, 22.062], [6.973, 6.354, 16.601], [6.909, 3.319, 23.82], [3.407, 1.676, 20.089], [3.41, 9.936, 22.359], [6.912, 0.69, 18.548], [3.417, 6.125, 23.878], [6.855, 4.469, 20.205], [8.664, 0.546, 22.07], [1.597, 4.227, 18.488], [10.3, 2.441, 16.098], [2.149, 3.251, 14.605], [3.411, 0.88, 23.881], [8.102, 2.218, 17.883], [1.659, 0.548, 22.072], [5.159, 3.276, 21.866], [6.911, 9.937, 22.358], [6.954, 1.92, 20.131], [6.913, 6.126, 23.877], [5.257, 9.746, 18.19], [8.667, 3.271, 21.868], [8.664, 5.799, 22.066], [1.663, 2.772, 19.811], [5.2, 3.054, 19.778], [5.16, 2.026, 23.45], [5.165, 7.272, 23.456], [10.412, 6.124, 23.882], [10.413, 4.686, 22.354], [10.358, 2.048, 19.704], [1.663, 7.271, 23.461], [3.493, 4.315, 20.197], [6.914, 8.568, 23.83], [3.452, 9.432, 20.167], [5.163, 8.524, 21.874], [6.909, 0.879, 23.879], [1.524, 8.574, 19.618], [10.535, 10.349, 16.448], [3.042, 5.016, 16.57], [5.239, 4.353, 18.195], [7.548, 8.841, 15.215], [8.938, 3.512, 16.632], [1.74, 3.811, 8.976], [4.92, 3.129, 15.489], [9.627, 9.734, 13.598], [7.775, 3.821, 15.28], [10.277, 2.37, 13.409], [7.174, 5.493, 15.004], [8.606, 4.704, 18.259], [5.562, 5.536, 13.951], [2.643, 6.114, 14.247]]}, "run_times": ["melt and quench of 2 cells with the learned potential PET-MAD, 64 runs (158 atoms): 2,617 to 5,335 s each on 4 vCPUs (AMD EPYC, Intel Xeon).", "r²SCAN relaxation, 125 runs (158 atoms): 124 to 1,173 s each on 16 vCPUs (AMD EPYC, Intel Xeon).", "HSE06 single point, 4 runs (158 atoms): 615 to 832 s each on 16 vCPUs (Intel Xeon)."]}